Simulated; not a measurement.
{"material": "amorphous SiO₂/largely crystalline HfO₂ with an oxide layer of 75% Al and 25% Eu", "family": "dipole layers between amorphous silica and largely crystalline hafnia", "design": {"dopant": "Eu", "codopant": "Al", "share": 75}, "added_cations_1e14_per_cm2": {"Al": 5.44, "Eu": 1.81}, "method": "Learned potentials made this structure. NEP89 quenched the two films, and PET-MAD relaxed them, and then, with every mass set to 25 u, melted the middle of the stack at 5000 K, held it at 3200 K for 4.5 ps, cooled it to 1400 K in 9 ps and then to 100 K, and relaxed it. r²SCAN in VASP at 420 eV (PAW, Γ point, dipole correction) then relaxed it for up to 12 steps, towards 0.12 eV/Å. Atoms tagged 0 stayed where the potentials put them, and those tagged 2 moved as one body. A threshold shift is the vacuum step of a blank, which is the same stack with a layer of HfO₂, less this stack's. The learned potential is poor for open 4f shells, so it melted Y in place of Eu, and only the DFT relaxation tells the two apart. There Eu is trivalent, with its 4f electrons held in the core, so their levels are left out of the gap. Our DFT code has no PAW file of Eu, Gd or Yb with 4f in the core, so VASP calculated these cells. The undoped ones are our DFT code's.", "check_against_measurements": "This method missed its check: for six elements, differences between mean shifts were 0.32 V off, where 0.25 was allowed and predicting no change gives 0.44. That supports a large change's direction, and not its size. The other quantities are unchecked. Measured with Al alone, in other stacks: +40 mV for each 10¹⁴/cm² (Suarez-Segovia et al., IEEE Electron Device Letters), and +0.12 V for 0.56 nm of its oxide (Zheng et al., IEEE Transactions on Electron Devices, 2022). No measured shift was compared for Eu.", "limits": "There is no silicon channel, gate metal or fixed charge, and the layer was put at the interface by hand. The potentials have no explicit long-range electrostatics. PET-MAD's energies favour large dipoles more than r²SCAN's do, so it probably exaggerates differences between layers. The slab's free faces can set its gap. The melt's height is fixed by an assumed volume for each oxide, which the added thickness mostly repeats.", "note": "This is one small glass. Its step scatters from glass to glass by 0.6 to 1.2 V, depending on the layer, so only the mean of many is a prediction. A state's shares are of its weight inside VASP's PAW spheres, and another division would give other shares.", "zero_of_the_shifts": "The blank only adds HfO₂ to HfO₂, which should shift nothing, yet its vacuum step lies 0.26 ± 0.05 V from that of the stack with no layer, for an unknown cause. So the zero of these shifts is unsure by about that much, and those from the blank were mostly more negative than the measured ones.", "threshold_shift_of_all_cells_V": {"mean": 0.061, "standard_error": 0.088, "cells": 125, "mean_from_the_stack_with_no_layer": 0.329}, "r2SCAN": {"vacuum_step_hafnia_less_silica_eV": -0.74, "slab_gap_eV": 4.286, "highest_filled_state_shares": {"O": 0.95, "Si": 0.0, "Hf": 0.05, "Al": 0.0, "Eu": 0.0}, "lowest_empty_state_shares": {"O": 0.22, "Si": 0.01, "Hf": 0.39, "Al": 0.02, "Eu": 0.36}, "threshold_shift_V": -0.034, "largest_force_left_eV_per_angstrom": 0.082, "dopants": {"Al": {"effective_coordination_number": 3.93, "oxygen_bond_angstrom": 1.762, "share_of_its_oxygens_on_Si": 0.26, "share_of_its_oxygens_on_Hf": 0.53}, "Eu": {"effective_coordination_number": 4.64, "oxygen_bond_angstrom": 2.297, "share_of_its_oxygens_on_Si": 0.4, "share_of_its_oxygens_on_Hf": 0.4}}, "Si_O_Si_bridges": 45, "oxygens_on_one_Si": 6, "O_O_bonds": 0}, "structure_from_the_learned_potentials": {"cell_angstrom": [10.5, 10.5, 29.0], "elements": "O O O O O O Si O O O O Si O Si O O O O O O Si Si O O O Si O O Si Si O O Si O O O Si Si O O O Si O Si O Si O O O O O Si Si Si O O Si Si O Si O Si O Si O O O Si O O O Si O O O Hf O O O Hf Hf Hf O O O Hf Hf O O O O O O O O O O O Hf O O Hf O Hf O Hf O O Hf Hf O O Hf O O Hf Hf Hf O O O O O Hf Hf Hf O O O O O O Hf O O O Hf Hf O O Hf Hf O O Al Al O Eu O O O Eu O Al O Al O Al O Al O O O O", "tags": "10001101011011010100010001101011110100110100101110011000110110110010001012112222121121221212222111111221211221212112211222212111121221121112221211111111111111111111", "positions_angstrom": [[4.185, 3.898, 19.569], [0.661, 9.747, 8.302], [6.392, 0.08, 6.037], [7.056, 6.276, 7.926], [9.465, 1.384, 12.127], [6.548, 4.506, 9.792], [3.548, 4.322, 8.548], [0.239, 9.505, 12.871], [1.014, 5.761, 5.679], [9.562, 7.612, 10.542], [6.023, 0.014, 12.901], [2.032, 4.522, 5.978], [4.2, 7.297, 11.392], [6.708, 9.677, 10.045], [0.21, 8.219, 6.184], [8.84, 2.303, 9.641], [8.786, 9.761, 7.026], [3.672, 5.363, 9.757], [6.623, 9.384, 8.451], [3.448, 2.837, 9.196], [7.683, 5.137, 8.857], [4.846, 0.358, 11.859], [4.848, 4.446, 7.579], [6.923, 8.059, 6.101], [3.56, 4.6, 5.326], [10.202, 6.345, 9.684], [5.202, 4.793, 11.914], [0.083, 6.417, 8.09], [1.668, 9.979, 9.584], [8.781, 2.547, 8.051], [7.056, 8.275, 10.79], [2.695, 5.341, 12.258], [10.208, 8.007, 13.395], [2.12, 8.62, 10.395], [0.452, 0.403, 5.923], [1.368, 1.22, 13.28], [10.4, 6.648, 6.48], [6.131, 1.59, 6.604], [0.844, 5.596, 10.532], [0.545, 3.979, 12.77], [1.228, 3.154, 5.529], [1.061, 5.352, 12.146], [7.602, 1.926, 7.163], [0.953, 1.858, 6.49], [0.286, 6.589, 12.864], [5.069, 4.354, 5.972], [8.875, 5.462, 9.852], [5.249, 10.269, 10.418], [7.39, 3.027, 11.738], [2.431, 1.623, 7.099], [10.278, 2.245, 7.544], [0.334, 0.511, 12.206], [8.294, 1.79, 11.064], [3.51, 1.493, 8.291], [5.62, 2.829, 5.652], [5.017, 1.381, 7.757], [8.191, 7.366, 11.506], [6.736, 4.521, 11.413], [8.871, 6.285, 5.994], [3.963, 5.676, 11.314], [0.914, 0.404, 10.692], [7.275, 6.494, 6.335], [7.548, 5.878, 11.883], [3.039, 8.376, 11.744], [2.263, 4.556, 7.59], [8.531, 4.134, 7.919], [7.672, 0.359, 10.598], [10.399, 9.663, 6.856], [6.222, 5.468, 5.58], [3.064, 0.186, 9.1], [8.631, 7.976, 12.954], [7.186, 9.444, 6.916], [9.741, 6.983, 17.756], [4.059, 10.225, 23.662], [4.081, 9.17, 19.762], [9.235, 7.904, 19.565], [9.295, 2.578, 21.66], [7.555, 7.785, 23.616], [7.561, 10.228, 23.665], [5.806, 3.826, 23.244], [5.948, 2.7, 19.589], [7.558, 1.168, 22.14], [7.581, 1.449, 20.06], [7.461, 3.879, 19.327], [4.057, 2.532, 23.612], [0.606, 0.211, 18.312], [4.061, 6.412, 22.139], [9.308, 0.048, 21.851], [2.268, 6.689, 18.084], [4.056, 4.976, 23.67], [0.447, 9.186, 19.62], [2.301, 2.572, 21.659], [0.562, 4.972, 23.674], [9.303, 7.826, 21.659], [5.81, 0.049, 21.847], [0.109, 2.571, 15.401], [4.029, 6.001, 15.952], [5.653, 6.584, 18.028], [2.323, 2.851, 19.507], [7.579, 6.794, 20.058], [0.536, 3.947, 19.888], [5.811, 9.077, 23.237], [5.804, 2.576, 21.656], [3.939, 5.41, 18.176], [7.556, 4.977, 23.674], [9.174, 2.848, 19.513], [5.821, 1.408, 17.916], [0.552, 2.53, 23.615], [9.305, 3.827, 23.249], [5.853, 7.916, 19.505], [5.81, 5.296, 21.855], [4.058, 1.369, 19.991], [7.558, 6.416, 22.144], [4.028, 6.654, 19.978], [5.56, 9.292, 17.68], [2.312, 9.074, 23.237], [0.562, 6.41, 22.142], [7.548, 10.217, 17.428], [2.33, 1.43, 18.037], [2.317, 7.821, 21.652], [7.551, 2.534, 23.617], [4.065, 7.783, 23.61], [9.31, 5.3, 21.862], [2.295, 8.07, 19.517], [4.058, 1.163, 22.137], [0.585, 5.365, 18.415], [0.505, 6.663, 20.031], [4.697, 3.741, 16.937], [0.511, 1.407, 19.933], [0.567, 7.78, 23.609], [4.258, 1.122, 14.781], [2.31, 5.294, 21.852], [9.309, 9.079, 23.242], [10.409, 8.097, 14.999], [9.714, 4.068, 17.753], [0.56, 10.221, 23.668], [6.014, 2.46, 16.036], [4.022, 0.124, 18.395], [2.192, 4.218, 17.953], [2.306, 0.046, 21.848], [0.557, 1.162, 22.142], [2.308, 3.826, 23.245], [4.537, 9.033, 14.925], [5.811, 7.825, 21.652], [3.973, 4.374, 15.397], [9.414, 8.113, 16.423], [4.322, 1.867, 12.037], [5.584, 7.58, 16.113], [2.755, 3.422, 14.43], [9.628, 9.667, 17.258], [9.236, 1.525, 17.829], [2.52, 9.76, 14.311], [3.531, 9.905, 12.226], [4.088, 2.493, 13.632], [5.27, 3.556, 14.427], [9.378, 2.857, 16.528], [7.747, 3.157, 16.03], [1.063, 2.883, 14.028], [2.321, 9.486, 17.892], [5.553, 10.402, 14.546], [7.671, 8.42, 16.265], [2.37, 8.022, 13.155], [7.65, 9.158, 19.17], [6.771, 0.503, 15.653]]}, "structure_after_r2SCAN": {"cell_angstrom": [10.5, 10.5, 29.0], "elements": "O O O O O O Si O O O O Si O Si O O O O O O Si Si O O O Si O O Si Si O O Si O O O Si Si O O O Si O Si O Si O O O O O Si Si Si O O Si Si O Si O Si O Si O O O Si O O O Si O O O Hf O O O Hf Hf Hf O O O Hf Hf O O O O O O O O O O O Hf O O Hf O Hf O Hf O O Hf Hf O O Hf O O Hf Hf Hf O O O O O Hf Hf Hf O O O O O O Hf O O O Hf Hf O O Hf Hf O O Al Al O Eu O O O Eu O Al O Al O Al O Al O O O O", "tags": "10001101011011010100010001101011110100110100101110011000110110110010001012112222121121221212222111111221211221212112211222212111121221121112221211111111111111111111", "positions_angstrom": [[4.122, 3.934, 19.476], [0.661, 9.747, 8.302], [6.392, 0.08, 6.037], [7.056, 6.276, 7.926], [9.427, 1.375, 12.104], [6.545, 4.512, 9.791], [3.548, 4.322, 8.548], [0.193, 9.504, 12.74], [1.014, 5.761, 5.679], [9.548, 7.617, 10.52], [5.941, 0.008, 12.896], [2.032, 4.522, 5.978], [4.135, 7.304, 11.421], [6.663, 9.681, 10.048], [0.21, 8.219, 6.184], [8.823, 2.296, 9.637], [8.786, 9.761, 7.026], [3.671, 5.374, 9.75], [6.623, 9.384, 8.451], [3.448, 2.837, 9.196], [7.683, 5.137, 8.857], [4.762, 0.326, 11.849], [4.848, 4.446, 7.579], [6.923, 8.059, 6.101], [3.56, 4.6, 5.326], [10.195, 6.348, 9.677], [5.192, 4.834, 11.909], [0.083, 6.417, 8.09], [1.659, 9.996, 9.575], [8.781, 2.547, 8.051], [7.047, 8.29, 10.797], [2.669, 5.311, 12.249], [10.249, 8.013, 13.325], [2.074, 8.625, 10.38], [0.452, 0.403, 5.923], [1.321, 1.208, 13.265], [10.4, 6.648, 6.48], [6.131, 1.59, 6.604], [0.845, 5.606, 10.516], [0.501, 3.945, 12.723], [1.228, 3.154, 5.529], [1.036, 5.321, 12.126], [7.602, 1.926, 7.163], [0.953, 1.858, 6.49], [0.229, 6.536, 12.848], [5.069, 4.354, 5.972], [8.873, 5.458, 9.857], [5.184, 10.211, 10.42], [7.377, 3.052, 11.738], [2.431, 1.623, 7.099], [10.278, 2.245, 7.544], [0.31, 0.526, 12.159], [8.254, 1.804, 11.06], [3.51, 1.493, 8.291], [5.62, 2.829, 5.652], [5.017, 1.381, 7.757], [8.186, 7.377, 11.501], [6.72, 4.54, 11.413], [8.871, 6.285, 5.994], [3.934, 5.684, 11.314], [0.905, 0.454, 10.651], [7.275, 6.494, 6.335], [7.536, 5.896, 11.889], [2.962, 8.381, 11.744], [2.263, 4.556, 7.59], [8.531, 4.134, 7.919], [7.579, 0.401, 10.592], [10.399, 9.663, 6.856], [6.222, 5.468, 5.58], [3.064, 0.186, 9.1], [8.647, 7.973, 12.947], [7.186, 9.444, 6.916], [9.733, 7.029, 17.655], [4.003, 10.278, 23.539], [4.021, 9.203, 19.646], [9.204, 7.932, 19.467], [9.239, 2.631, 21.537], [7.499, 7.838, 23.493], [7.505, 10.28, 23.542], [5.75, 3.879, 23.121], [5.884, 2.74, 19.482], [7.501, 1.22, 22.016], [7.519, 1.503, 19.952], [7.399, 3.916, 19.228], [4.0, 2.585, 23.488], [0.572, 0.255, 18.236], [4.005, 6.465, 22.015], [9.252, 0.101, 21.728], [2.212, 6.715, 17.998], [3.999, 5.028, 23.547], [0.418, 9.221, 19.502], [2.245, 2.625, 21.536], [0.505, 5.025, 23.551], [9.247, 7.879, 21.536], [5.754, 0.102, 21.724], [0.034, 2.542, 15.354], [3.936, 5.971, 15.902], [5.601, 6.596, 17.949], [2.271, 2.888, 19.404], [7.532, 6.852, 19.938], [0.488, 3.991, 19.784], [5.754, 9.13, 23.114], [5.748, 2.628, 21.533], [3.881, 5.444, 18.096], [7.5, 5.03, 23.551], [9.102, 2.895, 19.423], [5.767, 1.422, 17.829], [0.495, 2.583, 23.492], [9.249, 3.88, 23.126], [5.817, 7.956, 19.387], [5.753, 5.349, 21.731], [4.013, 1.403, 19.877], [7.502, 6.468, 22.021], [3.976, 6.703, 19.866], [5.563, 9.293, 17.618], [2.256, 9.127, 23.114], [0.506, 6.462, 22.019], [7.541, 10.238, 17.338], [2.288, 1.457, 17.954], [2.261, 7.874, 21.529], [7.494, 2.587, 23.494], [4.009, 7.836, 23.487], [9.253, 5.353, 21.739], [2.249, 8.105, 19.403], [4.002, 1.216, 22.014], [0.539, 5.388, 18.32], [0.449, 6.7, 19.923], [4.673, 3.745, 16.887], [0.461, 1.456, 19.83], [0.51, 7.833, 23.486], [4.173, 1.103, 14.778], [2.253, 5.347, 21.729], [9.253, 9.132, 23.119], [10.496, 8.179, 14.929], [9.66, 4.102, 17.656], [0.503, 10.274, 23.544], [5.955, 2.458, 15.967], [3.994, 0.142, 18.297], [2.145, 4.244, 17.854], [2.25, 0.099, 21.725], [0.501, 1.215, 22.018], [2.251, 3.879, 23.121], [4.475, 9.011, 14.925], [5.754, 7.878, 21.529], [3.887, 4.339, 15.363], [9.447, 8.173, 16.332], [4.237, 1.839, 12.008], [5.641, 7.494, 15.97], [2.67, 3.394, 14.408], [9.646, 9.736, 17.131], [9.151, 1.556, 17.758], [2.382, 9.687, 14.447], [3.46, 9.88, 12.249], [3.981, 2.449, 13.605], [5.173, 3.52, 14.37], [9.296, 2.876, 16.461], [7.675, 3.18, 15.941], [0.996, 2.858, 13.993], [2.285, 9.522, 17.75], [5.466, 10.393, 14.537], [7.708, 8.466, 16.178], [2.228, 8.004, 13.123], [7.654, 9.202, 19.065], [6.71, 0.51, 15.596]]}, "run_times": ["melt and quench of 2 cells with the learned potential PET-MAD, 64 runs (164 atoms): 3,118 to 6,490 s each on 4 vCPUs (AMD EPYC).", "r²SCAN relaxation in VASP, 128 runs (164 atoms): 824 to 10,440 s each on 16 vCPUs (AMD EPYC, Intel Xeon).", "HSE06 single point in VASP, 4 runs (164 atoms): 1,146 to 2,116 s each on 16 vCPUs (AMD EPYC)."]}